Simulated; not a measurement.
{"formula": "RuB", "space_group": "P-6m2", "property": "electron–phonon coupling and superconductivity", "method": {"name": "Harmonic phonons and their coupling to the electrons by linear response in r²SCAN, without spin–orbit coupling, and then the isotropic Eliashberg equations, with an assumed μ* of 0.13, the conventional value (arXiv:cond-mat/9604124), which we take at the phonons' root mean square energy", "program": "our DFT code", "known_error": "In our tests on 39 superconductors it gave 0.3 to 5.5 times the measured transition temperature, and typically 1.3 times, on 20 its λ was typically 1.5 times the value inferred from experiment, and a few metals that hardly superconduct, or don't, got transitions of up to 12 K."}, "notes": ["The mesh of phonons stands for a supercell 14 Å wide. The electrons' smearing of 0.4 eV, with which the phonons were calculated, can hide a weak charge-density wave.", "A transition temperature of zero means that none was found down to 0.1 K."], "caution": "Some of these results are doubtful; see the notes after them.", "structure": {"cell": {"a": 2.857, "c": 2.845}, "sites": [["Ru", "1a", 0, 0, 0], ["B", "1d", "1/3", "2/3", 0.5]], "relaxed_in": "r²SCAN", "starting_structure": "a calculated one from the Materials Cloud three-dimensional crystals database, as copied in the data set Massive Atomic Diversity"}, "values": {"electron_phonon_coupling_lambda": 0.24, "lambda_by_the_element_that_moves": {"Ru": 0.18, "B": 0.06}, "three_lowest_branches_share_of_lambda_percent": 78, "most_strongly_coupled_share_of_the_zone_that_gives_half_of_lambda_percent": 41, "superconducting_temperature_K": 0.0, "superconducting_temperature_at_other_mu_star_K": {"0.10": 0, "0.16": 0}, "superconducting_temperature_anisotropic_K": 0.0, "sommerfeld_coefficient_with_phonon_enhancement_mJ_per_K2_per_mol_of_formula_units": 1.5, "states_of_both_spins_at_fermi_level_per_eV_per_atom": 0.25, "plasma_energy_eV": 6.0, "root_mean_square_fermi_speed_1e6_m_per_s": 0.74, "coupling_weighted_logarithmic_mean_phonon_energy_meV": 35, "coupling_weighted_root_mean_square_phonon_energy_meV": 43, "lambda_times_mean_square_phonon_energy_meV2": 450, "phonon_energy_below_which_half_of_lambda_lies_meV": 32, "highest_phonon_energy_meV": 89}, "ground_state": {"method": "r²SCAN", "program": "our DFT code", "energy_above_hull_meV_per_atom": 0, "magnetic_order": "none"}, "repeats": [{"of": "Eliashberg theory", "report": ["Superconductivity: VASP repeated it on the same r²SCAN crystal, by moving atoms in a supercell of 128 atoms, 11.3 Å wide, and worked out the matrix elements between 600 points of the Fermi surface. Our own sum over them gives λ = 0.23, with 0.25 states per eV per atom at VASP's Fermi level. The phonons that couple have a logarithmic mean of 35.2 meV and a root mean square of 43.8 meV, so λ⟨ω²⟩ = 447 meV². By McMillan's formula with μ* = 0.13, that leaves no transition above 0.2 K. On VASP's own bands, γ is then 1.45 mJ/(mol K²). The anisotropic equations weren't repeated. A soft phonon that lies between the supercell's own wavevectors can be missed, which puts λ too low.", "VASP took the crystal as our DFT code had relaxed it, so that structure is unchecked. VASP's values come from a supercell of 128 atoms, 11.3 Å wide, with phonons that are interpolated plainly. The repeat's λ is our own sum over VASP's matrix elements."]}], "notes_on_the_results": {"notes": ["With an eighth of the points on the mesh for the Fermi surface, λ comes out 2% lower. The full mesh's density of states is within 3% of the converged one. The phonons' own mesh wasn't refined. The phonons were calculated directly at none of the wavevectors that would double the primitive cell, so an instability there could be missed."]}, "run_times": {"this_property": ["Our DFT code, r²SCAN single point (2 atoms, 8×8×8 k-mesh): 2 s on 4 vCPUs (AMD EPYC).", "Our DFT code, r²SCAN relaxation, 2 runs (2 atoms): 9 s (18×18×18 k-mesh, 4 steps) and 12 s (23×23×23 k-mesh, 3 steps) on 4 vCPUs (AMD EPYC).", "Our DFT code, r²SCAN DFPT electron–phonon coupling with its ground state, Boltzmann resistivity and Eliashberg equations (2 atoms, 15×15×15 k-mesh, 5×5×5 q-mesh, 34×34×34 fine k- and q-mesh): 19 min on 16 vCPUs (AMD EPYC).", "Together these used 5.1 vCPU-hours."]}}